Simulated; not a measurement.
{"material": "P6₃/mmc CuS(0001) on I4/mcm Mo₅Si₃(110)", "family": "joints between two conductors", "design": {"substrate": "Mo5Si3", "film": "CuS", "fit": 1}, "method": "One abrupt interface between two stoichiometric slabs in vacuum, at 0 K, with the film strained to the substrate. Indices are on the axes of each space group's standard setting. Each crystal was relaxed beforehand in r²SCAN+rVV10 in VASP. The learned potential PET-MAD ranked its faces and endings, and with D3 chose the arrangement, and but for magnetic metals and some other magnets set the film's thinning and inner displacements and each slab's far face, which DFT holds as they are. r²SCAN+rVV10 in our DFT code (PAW, 480 eV, dipole correction) relaxed up to 6 Å on each side of the interface, and the same atoms of each slab alone, for up to three pairs of endings. The values are those of the pair with the highest work of separation less the cost of its two cuts, which is the potential's less what the bare slabs gain in DFT.", "check_against_measurements": {"summary": "The works were compared with published values for 30 pairs. The 6 pairs of solid elements, whose values rest on estimated surface energies, were 0.27 J/m² off (root mean square), but the 24 of a metal on a carbide, nitride or boride, mostly measured as liquid drops and then raised by 28% (the median by which the solid metals' calculated surface energies exceed their liquids' measured surface tensions), were 1.3 J/m² too high on average, and their differences hardly beat predicting none (1.15 against 1.26 J/m²). The work functions of 41 faces, nearly all of elements, were 0.31 eV off, and 0.11 eV too low on average. Works between other compounds, and the distance, are unchecked. About a fifth of the library was added after this comparison: most of its magnets, ordered alloys and semimetals, every crystal of over 24 atoms, and those with Pr, Nd or a noble gas.", "properties": {"work of separation": {"bar": "missed, with an error in a change of 1.18 J/m², against a bar of 0.45 and 1.44 for predicting no change", "least_change_taken_as_resolved": "1.45 J/m²"}, "contact potential": {"bar": "missed, with an error in a change of 0.41 eV, against a bar of 0.30 and 0.82 for predicting no change", "least_change_taken_as_resolved": "0.45 eV"}}}, "warnings": ["Nothing tests how far the two crystals would react in time, or whether this interface could be grown. Other faces, endings or oxygen contents can give very different values."], "caution": "Some of these results are doubtful; see the notes after them.", "substrate": {"formula": "Mo5Si3", "space_group": "I4/mcm", "lattice_lengths_A": [9.634, 9.634, 4.892], "face": "(110)", "cells_in_the_ending": 1, "outer_planes_before_relaxing": "Mo₂Si, Mo₂ at 1.0 Å, Mo₂Si₂ at 2.4 Å", "on_the_relaxed_bare_face": "each element's outermost atom lies at a depth of 0.0 Å for Si and 0.2 Å for Mo", "bare_work_function_eV": 4.57}, "film": {"formula": "CuS", "space_group": "P6_3/mmc", "lattice_lengths_A": [3.755, 3.755, 16.253], "face": "(0001)", "cells_in_the_ending": 1, "outer_planes_before_relaxing": "Cu, S at 0.7 Å, S at 2.8 Å", "on_the_relaxed_bare_face": "each element's outermost atom lies at a depth of 0.0 Å for Cu and 0.2 Å for S", "note": "The lattice lengths are the unstrained crystal's, and the bare levels the strained film's.", "bare_work_function_eV": 3.87}, "fit": "8 cells of CuS(0001) on 3 of Mo₅Si₃(110), with [1-540] along [1-13], in 100.0 Å² and 192 atoms; the film is strained by +4.7% and −2.3% in the plane and −0.5% along its normal", "values": {"work_of_separation_J_per_m2": 2.82, "shortest_distance_across_A": 2.27, "contact_potential_eV": -0.71}, "standard_errors": {}, "definitions": {"work_of_separation_J_per_m2": "The energy to part the interface into two relaxed slabs, with the film still strained.", "shortest_distance_across_A": "The shortest distance between an atom of the substrate and one of the film.", "contact_potential_eV": "The film's work function less the substrate's, on the bare faces that join."}, "search": ["the learned potential PET-MAD, with D3's dispersion, relaxed 48 placings of 6 pairs of endings, and has a work of separation of 3.00 J/m² for this one", "Mo₅Si₃ ends, before relaxing and in one cell of its face, in Mo₂Si, Mo₂ at 1.0 Å, Mo₂Si₂ at 2.4 Å", "CuS ends, before relaxing and in one cell of its face, in Cu, S at 0.7 Å, S at 2.8 Å"], "other_endings": ["in the same DFT with CuS ending in CuS, Cu at 2.3 Å, which ranks 0.44 J/m² behind: contact potential +1.11 eV and work of separation 2.39 J/m², with a bare work function of 5.68 eV for CuS and Cu–Si nearest across (its joined cell's furthest atom, of Cu, moved 1.03 Å)", "in the same DFT with Mo₅Si₃ ending in Si, Mo₂Si at 1.0 Å, Mo₂ at 2.0 Å (the cut goes through a plane of Si₂, and leaves it partly filled, with Si) and CuS ending in CuS, Cu at 2.3 Å, which ranks 0.79 J/m² behind: contact potential +0.79 eV and work of separation 2.12 J/m², with a bare work function of 4.89 eV for Mo₅Si₃, a bare work function of 5.68 eV for CuS and S–Si nearest across (its joined cell's furthest atom, of Cu, moved 1.99 Å; less sure, for a rearranged joined cell)"], "bonding": "shortest distance across 2.27 Å (Cu–Si, the film's atom first); contacts within 1.17 times their covalent radii and 0.7 Å of both atoms' shortest: Cu–Si 3.0 per nm² at 2.27–2.44 Å, S–Mo 11.0 per nm² at 2.35–2.81 Å, Cu–Mo 22.0 per nm² at 2.62–2.93 Å", "structure": {"cell_A": [[7.338, 6.812, 0.0], [-7.338, 6.812, 0.0], [0.0, 0.0, 43.2]], "symbols": "Si Si Mo Mo Si Mo Mo Mo Mo Si Si Mo Mo Si Mo Mo Si Si Mo Mo Si Mo Mo Mo Mo Si Si Mo Mo Si Mo Mo Si Si Mo Mo Si Mo Mo Mo Mo Si Si Mo Mo Si Mo Mo Si Si Mo Mo Si Mo Mo Mo Mo Si Si Mo Mo Si Mo Mo Si Si Mo Mo Si Mo Mo Mo Mo Si Si Mo Mo Si Mo Mo Si Si Mo Mo Si Mo Mo Mo Mo Si Si Mo Mo Si Mo Mo Cu S Cu S S Cu Cu S Cu S S Cu Cu S Cu S S Cu Cu S Cu S S Cu Cu S Cu S S Cu Cu S Cu S S Cu Cu S Cu S S Cu Cu S Cu S S Cu Cu S Cu S S Cu Cu S Cu S S Cu Cu S Cu S S Cu Cu S Cu S S Cu Cu S Cu S S Cu Cu S Cu S S Cu Cu S Cu S S Cu Cu S Cu S S Cu", "substrate_atoms": 96, "positions_from_the_learned_potential_A": [[-3.67, 6.82, 7.57], [-6.12, 6.81, 7.57], [-0.0, 11.57, 8.6], [0.0, 8.88, 8.6], [2.45, 10.22, 8.59], [2.44, 7.85, 9.58], [-4.89, 5.78, 9.58], [1.22, 10.22, 10.98], [-1.23, 10.22, 10.98], [0.0, 12.52, 10.96], [-0.0, 7.92, 10.96], [-4.89, 5.81, 12.33], [2.45, 7.81, 12.33], [2.45, 10.22, 13.23], [-0.0, 8.86, 13.36], [0.0, 11.58, 13.36], [-6.12, 6.81, 14.36], [-3.67, 6.81, 14.36], [-4.88, 4.76, 15.36], [2.46, 8.86, 15.36], [0.01, 10.21, 15.45], [0.0, 7.82, 16.41], [0.01, 12.61, 16.42], [-1.23, 10.22, 17.7], [1.22, 10.22, 17.72], [-4.88, 5.69, 17.75], [2.43, 7.92, 17.75], [0.01, 12.6, 19.05], [0.0, 7.82, 19.13], [-0.03, 10.21, 19.94], [2.42, 8.89, 20.05], [-4.86, 4.68, 20.07], [6.11, 6.82, 7.57], [3.66, 6.81, 7.57], [2.44, 4.76, 8.6], [-4.89, 8.88, 8.6], [-2.44, 10.22, 8.59], [-2.45, 7.85, 9.58], [4.89, 5.78, 9.58], [-3.67, 10.22, 10.98], [1.22, 3.41, 10.98], [2.45, 5.71, 10.96], [-4.9, 7.92, 10.96], [4.89, 5.81, 12.33], [-2.45, 7.81, 12.33], [-2.45, 10.22, 13.23], [-4.89, 8.86, 13.36], [2.45, 4.76, 13.36], [3.67, 6.81, 14.36], [6.12, 6.81, 14.36], [4.88, 4.76, 15.36], [-2.45, 8.86, 15.36], [2.45, 3.4, 15.47], [-4.9, 7.81, 16.4], [2.44, 5.81, 16.41], [1.23, 3.41, 17.75], [3.65, 3.41, 17.76], [4.89, 5.7, 17.74], [-2.43, 7.91, 17.73], [2.42, 5.76, 19.13], [-4.93, 7.87, 19.09], [2.44, 3.38, 20.16], [-2.43, 8.9, 20.02], [4.85, 4.71, 20.07], [1.22, 6.82, 7.57], [-1.23, 6.81, 7.57], [-2.45, 4.76, 8.6], [4.89, 8.88, 8.6], [0.0, 3.41, 8.59], [-0.0, 1.04, 9.58], [0.0, 5.78, 9.58], [-1.22, 3.41, 10.98], [3.66, 10.22, 10.98], [-2.44, 5.71, 10.96], [4.89, 7.92, 10.96], [0.0, 5.81, 12.33], [0.0, 1.0, 12.33], [0.0, 3.41, 13.23], [4.89, 8.86, 13.36], [-2.45, 4.76, 13.36], [-1.22, 6.81, 14.36], [1.22, 6.81, 14.36], [0.0, 4.76, 15.37], [0.0, 2.05, 15.35], [-2.45, 3.4, 15.47], [4.9, 7.81, 16.4], [-2.44, 5.8, 16.41], [-3.65, 3.4, 17.77], [-1.23, 3.42, 17.75], [0.0, 5.7, 17.76], [0.0, 1.13, 17.73], [-2.42, 5.77, 19.13], [4.94, 7.86, 19.1], [-2.43, 3.39, 20.14], [0.01, 2.01, 20.14], [0.01, 4.68, 20.09], [3.74, 6.64, 35.63], [1.9, 7.85, 35.63], [1.91, 7.84, 33.36], [3.74, 9.03, 32.64], [3.74, 9.05, 30.54], [3.74, 6.85, 29.86], [1.9, 7.96, 27.54], [3.74, 6.76, 27.54], [3.8, 6.9, 24.99], [3.72, 9.04, 24.18], [3.65, 6.94, 20.94], [1.29, 6.72, 21.39], [-1.77, 10.05, 35.63], [3.74, 4.44, 35.63], [3.74, 4.43, 33.36], [5.58, 5.63, 32.64], [5.58, 5.65, 30.54], [-1.76, 10.25, 29.86], [3.74, 4.55, 27.54], [-1.76, 10.16, 27.54], [-1.79, 10.03, 25.22], [5.59, 5.56, 24.6], [-1.65, 11.61, 22.55], [-3.6, 10.27, 22.22], [0.07, 6.64, 35.63], [-1.77, 7.85, 35.63], [-1.76, 7.84, 33.36], [0.07, 9.03, 32.64], [0.07, 9.05, 30.54], [0.07, 6.85, 29.86], [-1.76, 7.96, 27.54], [0.07, 6.76, 27.54], [0.1, 6.55, 25.28], [0.09, 8.76, 24.68], [0.07, 8.3, 22.57], [-1.23, 6.77, 21.37], [1.9, 3.24, 35.63], [0.07, 4.44, 35.63], [0.07, 4.43, 33.36], [1.91, 5.63, 32.64], [1.91, 5.65, 30.54], [1.91, 3.44, 29.86], [0.07, 4.55, 27.54], [1.9, 3.35, 27.54], [2.15, 3.2, 25.3], [2.0, 5.51, 24.71], [1.86, 4.9, 22.69], [0.1, 3.42, 22.63], [-3.6, 6.64, 35.63], [-5.44, 7.85, 35.63], [-5.43, 7.84, 33.36], [-3.6, 9.03, 32.64], [-3.6, 9.05, 30.54], [-3.6, 6.85, 29.86], [-5.43, 7.96, 27.54], [-3.6, 6.76, 27.54], [-3.58, 6.9, 25.05], [-3.54, 9.02, 24.17], [-3.6, 6.98, 20.93], [-5.94, 6.71, 21.3], [-1.77, 3.24, 35.63], [-3.6, 4.44, 35.63], [-3.6, 4.43, 33.36], [-1.76, 5.63, 32.64], [-1.76, 5.65, 30.54], [-1.76, 3.44, 29.86], [-3.6, 4.55, 27.54], [-1.76, 3.35, 27.54], [-1.93, 3.23, 25.28], [-1.79, 5.51, 24.66], [-1.69, 4.89, 22.62], [-3.61, 3.49, 22.23], [0.07, 13.45, 35.63], [5.57, 7.85, 35.63], [5.58, 7.84, 33.36], [0.07, 2.22, 32.64], [0.07, 2.24, 30.54], [-7.26, 6.85, 29.86], [5.57, 7.96, 27.54], [-7.27, 6.76, 27.54], [0.06, 0.09, 25.15], [0.1, 2.39, 24.8], [0.01, 1.21, 22.35], [6.01, 6.68, 21.27], [1.9, 10.05, 35.63], [0.07, 11.25, 35.63], [0.07, 11.24, 33.36], [-5.43, 5.63, 32.64], [-5.43, 5.65, 30.54], [1.91, 10.25, 29.86], [0.07, 11.37, 27.54], [1.9, 10.16, 27.54], [1.96, 10.01, 25.24], [-5.42, 5.61, 24.72], [1.95, 11.75, 22.67], [0.27, 10.47, 22.16]], "relaxed_positions_A": [[-3.67, 6.82, 7.57], [-6.12, 6.81, 7.57], [-0.0, 11.57, 8.6], [0.0, 8.88, 8.6], [2.45, 10.22, 8.59], [2.44, 7.85, 9.58], [-4.89, 5.78, 9.58], [1.22, 10.22, 10.98], [-1.23, 10.22, 10.98], [0.0, 12.52, 10.96], [-0.0, 7.92, 10.96], [-4.89, 5.81, 12.33], [2.45, 7.81, 12.33], [2.45, 10.22, 13.23], [0.0, 8.86, 13.36], [0.0, 11.58, 13.36], [-6.12, 6.81, 14.36], [-3.67, 6.81, 14.36], [-4.89, 4.76, 15.37], [2.46, 8.86, 15.36], [0.0, 10.22, 15.47], [0.0, 7.82, 16.41], [0.0, 12.63, 16.43], [-1.22, 10.23, 17.72], [1.21, 10.22, 17.73], [-4.88, 5.69, 17.75], [2.41, 7.93, 17.75], [0.01, 12.64, 19.08], [0.01, 7.8, 19.15], [-0.04, 10.22, 20.0], [2.44, 8.92, 20.06], [-4.86, 4.67, 20.05], [6.11, 6.82, 7.57], [3.66, 6.81, 7.57], [2.44, 4.76, 8.6], [-4.89, 8.88, 8.6], [-2.44, 10.22, 8.59], [-2.45, 7.85, 9.58], [4.89, 5.78, 9.58], [-3.67, 10.22, 10.98], [1.22, 3.41, 10.98], [2.45, 5.71, 10.96], [-4.9, 7.92, 10.96], [4.89, 5.81, 12.33], [-2.45, 7.81, 12.33], [-2.45, 10.22, 13.23], [-4.89, 8.86, 13.36], [2.45, 4.76, 13.36], [3.67, 6.81, 14.36], [6.12, 6.81, 14.36], [4.89, 4.77, 15.36], [-2.46, 8.86, 15.37], [2.44, 3.41, 15.49], [-4.89, 7.81, 16.4], [2.44, 5.82, 16.41], [1.23, 3.42, 17.77], [3.65, 3.4, 17.77], [4.89, 5.69, 17.74], [-2.4, 7.93, 17.74], [2.45, 5.78, 19.13], [-4.92, 7.87, 19.09], [2.43, 3.4, 20.18], [-2.44, 8.93, 20.02], [4.84, 4.72, 20.06], [1.22, 6.82, 7.57], [-1.23, 6.81, 7.57], [-2.45, 4.76, 8.6], [4.89, 8.88, 8.6], [0.0, 3.41, 8.59], [-0.0, 1.04, 9.58], [0.0, 5.78, 9.58], [-1.22, 3.41, 10.98], [3.66, 10.22, 10.98], [-2.44, 5.71, 10.96], [4.89, 7.92, 10.96], [0.0, 5.81, 12.33], [0.0, 1.0, 12.33], [0.0, 3.41, 13.23], [4.89, 8.86, 13.36], [-2.45, 4.76, 13.36], [-1.22, 6.81, 14.36], [1.22, 6.81, 14.36], [0.0, 4.76, 15.37], [0.0, 2.05, 15.36], [-2.44, 3.4, 15.49], [4.9, 7.81, 16.4], [-2.44, 5.82, 16.41], [-3.65, 3.4, 17.78], [-1.23, 3.42, 17.77], [-0.01, 5.71, 17.75], [-0.01, 1.15, 17.74], [-2.45, 5.79, 19.14], [4.91, 7.86, 19.11], [-2.42, 3.39, 20.17], [0.01, 2.0, 20.16], [0.01, 4.67, 20.06], [3.74, 6.59, 35.75], [1.91, 7.79, 35.75], [1.91, 7.78, 33.48], [3.75, 8.98, 32.75], [3.75, 9.0, 30.65], [3.75, 6.79, 29.98], [1.91, 7.9, 27.66], [3.75, 6.7, 27.66], [3.79, 6.92, 24.71], [3.74, 9.08, 24.18], [3.62, 6.93, 20.98], [1.28, 6.74, 21.42], [-1.76, 9.99, 35.75], [3.74, 4.38, 35.75], [3.75, 4.37, 33.48], [5.58, 5.57, 32.75], [5.58, 5.59, 30.65], [-1.75, 10.2, 29.98], [3.75, 4.5, 27.66], [-1.76, 10.11, 27.66], [-1.81, 10.01, 25.34], [5.6, 5.58, 24.65], [-1.61, 11.63, 22.6], [-3.58, 10.31, 22.22], [0.07, 6.59, 35.75], [-1.76, 7.79, 35.75], [-1.75, 7.78, 33.48], [0.08, 8.98, 32.75], [0.08, 9.0, 30.65], [0.08, 6.79, 29.98], [-1.76, 7.9, 27.66], [0.08, 6.7, 27.66], [0.08, 6.57, 25.34], [0.08, 8.78, 24.78], [0.06, 8.3, 22.64], [-1.23, 6.77, 21.4], [1.91, 3.18, 35.75], [0.07, 4.38, 35.75], [0.08, 4.37, 33.48], [1.91, 5.57, 32.75], [1.92, 5.59, 30.65], [1.92, 3.38, 29.98], [0.08, 4.5, 27.66], [1.91, 3.29, 27.66], [2.15, 3.22, 25.42], [1.99, 5.54, 24.73], [1.84, 4.91, 22.72], [0.07, 3.41, 22.71], [-3.59, 6.59, 35.75], [-5.43, 7.79, 35.75], [-5.42, 7.78, 33.48], [-3.59, 8.98, 32.75], [-3.59, 9.0, 30.65], [-3.59, 6.79, 29.98], [-5.43, 7.9, 27.66], [-3.59, 6.7, 27.66], [-3.59, 6.98, 24.89], [-3.56, 9.1, 24.21], [-3.57, 7.0, 20.96], [-5.9, 6.74, 21.35], [-1.76, 3.18, 35.75], [-3.6, 4.38, 35.75], [-3.59, 4.37, 33.48], [-1.76, 5.57, 32.75], [-1.75, 5.59, 30.65], [-1.75, 3.38, 29.98], [-3.59, 4.5, 27.66], [-1.76, 3.29, 27.66], [-1.98, 3.22, 25.41], [-1.83, 5.54, 24.72], [-1.7, 4.92, 22.7], [-3.65, 3.52, 22.23], [0.07, 13.4, 35.75], [5.58, 7.79, 35.75], [5.58, 7.78, 33.48], [0.08, 2.16, 32.75], [0.08, 2.18, 30.65], [-7.26, 6.79, 29.98], [5.58, 7.9, 27.66], [-7.26, 6.7, 27.66], [0.04, 0.16, 25.18], [0.09, 2.46, 24.84], [0.01, 1.22, 22.38], [5.99, 6.7, 21.32], [1.91, 9.99, 35.75], [0.07, 11.2, 35.75], [0.08, 11.19, 33.48], [-5.42, 5.57, 32.75], [-5.42, 5.59, 30.65], [1.92, 10.2, 29.98], [0.08, 11.31, 27.66], [1.91, 10.11, 27.66], [2.0, 9.89, 25.38], [-5.42, 5.67, 24.8], [1.97, 11.82, 22.75], [0.35, 10.47, 22.22]], "largest_force_eV_per_A": 0.055}, "notes_on_the_results": {"warnings": ["The joined cell has rearranged, moving an atom of S in CuS by 2.6 Å, and another search could end elsewhere.", "The crystals have begun to react or mix, and the values include that. These atoms have lost at least half of their shortest bonds to their own crystal, and are bonded to the other: 1 S of CuS (from Cu to Mo) and 1 S of CuS (from S to Mo)."]}, "run_times": ["structure search with the learned potential PET-MAD and D3 (192 atoms): 552 s on 16 vCPUs (AMD EPYC).", "r²SCAN+rVV10 relaxation of a slab in our DFT code, 7 runs (96 to 192 atoms): 133 to 1,228 s each on 16 vCPUs (Intel Xeon).", "r²SCAN+rVV10 single point of a slab in our DFT code, 3 runs (192 atoms): 334 to 498 s each on 60 vCPUs (AMD EPYC, Intel Xeon).", "r²SCAN+rVV10 single point of a slab in our DFT code, 4 runs (96 atoms): 157 to 238 s each on 16 vCPUs (Intel Xeon)."]}